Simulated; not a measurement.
{"formula": "Ti3Nb3Ge2Si", "space_group": "P-62m", "property": "Bader charges", "method": {"name": "r²SCAN, with Bader's analysis of the density", "program": "our DFT code", "known_error": "In our tests on over 100 crystals, our DFT code's and VASP's mean charges of an element differed by 0.01 e in the median, and by about 0.3 e at most, in perchlorates, where our DFT code's match a calculation with all the electrons."}, "notes": ["A Bader charge is not an oxidation state: in a salt it's usually smaller, and in an alloy it also counts how the atoms share the space.", "Our own script averages the atoms' charges, and gives any maximum of the density on a bond between two like atoms of a non-metal or metalloid to those atoms.", "Electrons between the atoms, as in an electride, count as an atom's unless the density has a maximum there."], "values": {"mean_charges_e": {"Ti": 1.15, "Nb": 0.59, "Ge": -1.63, "Si": -1.97}, "mean_basin_volumes_Å3": {"Ti": 10.8, "Nb": 17.3, "Ge": 20.7, "Si": 20.4}}, "structure": {"cell": {"a": 6.837, "c": 3.609}, "sites": [["Ti", "3f", 0.2494, 0, 0], ["Nb", "3g", 0.5891, 0, 0.5], ["Ge", "2c", "1/3", "2/3", 0], ["Si", "1b", 0, 0, 0.5]], "relaxed_in": "r²SCAN", "starting_structure": "a calculated one from the Open Quantum Materials Database"}, "ground_state": {"method": "r²SCAN", "program": "our DFT code", "energy_above_hull_meV_per_atom": 6, "magnetic_order": "none"}, "run_times": {"this_property": ["Our DFT code, r²SCAN single point with Bader charges (9 atoms, 896 k-points): 35 s on 4 vCPUs (AMD EPYC)."]}}